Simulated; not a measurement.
{"formula": "Na2V3Br8", "space_group": "R-3m", "property": "refractive index and optical absorption", "method": {"name": "r²SCAN+U+rVV10 by independent particles, moved to HSE06's gap, without excitons, local fields, phonons or spin–orbit coupling", "program": "dft", "known_error": "We have no test on magnets, and in our tests on 54 other crystals with direct gaps over 1.2 eV, it missed the refractive index measured below the gap by 3% on average."}, "notes": ["In a magnet one shift for all transitions is crude, and those within an ion's own shell, which colour many such crystals, are missing. Its magnetic order, with its orbitals, has less symmetry than the given structure, and so adds to any difference between polarisations. Domains, or warmth, would average that part out.", "The onsets share the error of HSE06's gap. In our tests on 44 magnetic insulators of 3d metals, HSE06 missed the measured gap, mostly an edge of absorption, by 0.7 eV on average, and was usually too wide.", "The remaining notes are on the crystal's structure and ground state.", "In our tests on five chlorides and bromides, the gap in r²SCAN with a U was up to 1.5 eV too narrow.", "r²SCAN+U+rVV10 can choose the wrong magnetic order, or give one to a crystal that really has none."], "caution": "Some of these results are doubtful; see the notes after them.", "values": {"refractive_index_at_long_wavelengths": 1.84, "electronic_permittivity": 3.38, "refractive_index_at_589_nm": 1.87, "refractive_index_at_589_nm_by_polarisation": {"across c": 1.88, "along c": 1.86}, "birefringence_at_long_wavelengths": 0.024, "birefringence_at_589_nm": 0.027, "abbe_number": 33, "onset_of_direct_absorption_at_1_per_μm_eV": 4.23, "onset_above_band_gap_eV": 0.22, "onset_of_direct_absorption_at_10_per_μm_eV": 5.51, "direct_absorption_at_589_nm_per_μm": 0, "efficiency_of_an_ideal_solar_cell_0.5_μm_thick_by_direct_absorption_percent": 0.0}, "structure": {"cell": {"a": 7.667, "c": 20.638}, "sites": [["Na", "6c", 0, 0, 0.3374], ["V", "9d", 0.5, 0, 0.5], ["Br", "6c", 0, 0, 0.0944], ["Br", "18h", 0.1618, 0.8382, 0.2393]], "relaxed_in": "r²SCAN+U+rVV10 (U = 1 eV on V)", "starting_structure": "a calculated one, made by putting other elements into a structure from the Materials Project or the Crystallography Open Database and relaxing it with the learned potential PET-OMat"}, "ground_state": {"method": "r²SCAN+U+rVV10", "program": "dft", "energy_above_hull_meV_per_atom": 31, "magnetic_order": "antiferromagnetic"}, "notes_on_the_results": {"notes": ["Every transition is moved up by 1.03 eV, which makes the least direct gap 4.02 eV, as in HSE06. That is also its band gap, to within 0.02 eV.", "The transition across r²SCAN+U+rVV10's least direct gap is forbidden or nearly so: its Kane energy 2|p|²/m is under 0.01 eV. The first transition at that point whose mean Kane energy is 1 eV or more lies 2.62 eV higher.", "Some polarisation reaches 1 per μm at 4.20 eV, and at 4.29 eV all of them do, a spread of 0.09 eV. By axis, it is first reached at 4.24 eV across c and 4.20 eV along c.", "Up to 11 eV, the mean ε₂, smoothed by 0.1 eV, has peaks of 0.30 at 4.5 eV, 4.4 at 7.8 eV and 4.7 at 10.4 eV.", "The order of its spins splits polarisations that the given structure makes alike, so the spread of the onsets is unsure, and the birefringence may owe something to that order.", "The remaining notes are on the crystal's structure and ground state.", "In its magnetic order, a distortion strains the crystal by up to 0.2% and shifts atoms by up to 0.02 Å, which is averaged out in the structure that is given."]}, "run_times": {"this_property": ["HSE06 single point with band energies (26 atoms, 12 k-points, bands at 7 k-points, spin-polarised): 2.6 min on 32 vCPUs (Intel Xeon).", "r²SCAN+U+rVV10 single point with independent-particle optics (26 atoms, 64 k-points, 268 bands, k·p interpolation between the k-points, spin-polarised): 3.6 min on 16 vCPUs (Intel Xeon).", "r²SCAN+U+rVV10 single point with independent-particle optics (26 atoms, 64 k-points, 1 k-point for the optics, 84 empty bands, spin-polarised): 2.3 min on 16 vCPUs (Intel Xeon).", "Together these used 2.9 vCPU-hours."]}}